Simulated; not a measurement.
{"formula": "Cs2YbMgAs2", "space_group": "P-4m2", "property": "spin–orbit splittings at the band edges", "method": {"name": "r²SCAN with spin–orbit coupling", "program": "dft", "known_error": "In our tests on 11 semiconductors with no atom heavier than tellurium, r²SCAN's split-off energies were typically 5% under the measured ones (in Carrier and Wei, arXiv:cond-mat/0403409), while its gaps are usually too narrow, and its spin splittings have had only one test against measurement (Sakano et al., arXiv:1205.3005)."}, "notes": ["The bands, and so the gap, were made self-consistent with spin–orbit coupling, with no atom moved.", "The remaining notes are on the crystal's structure and ground state.", "r²SCAN binds trivalent Yb too weakly, by about 0.6 eV for each Yb atom beyond its usual error, and divalent YbCl₂ by 0.4, in our tests against measurement.", "r²SCAN puts ytterbium's filled 4f states too high, so the real gap may be much wider than r²SCAN's."], "structure": {"cell": {"a": 4.831, "c": 8.41}, "sites": [["Cs", "2g", 0, 0.5, 0.3674], ["Yb", "1a", 0, 0, 0], ["Mg", "1b", 0.5, 0.5, 0], ["As", "2g", 0, 0.5, 0.8248]], "relaxed_in": "r²SCAN+rVV10", "starting_structure": "a calculated one from the Open Quantum Materials Database"}, "values": {"r²SCAN_gap_without_the_coupling_eV": 0.08, "r²SCAN_gap_with_the_coupling_eV": 0.0}, "ground_state": {"method": "r²SCAN+rVV10", "program": "dft", "energy_above_hull_meV_per_atom": 0, "magnetic_order": "none"}, "notes_on_the_results": {"notes": ["With the coupling any gap is under 0.05 eV in this functional, so there are no band edges to tell of.", "The remaining notes are on the crystal's structure and ground state.", "Spin–orbit coupling takes the ground state's density of states at the Fermi level from 0.00 to 5.84 per eV per atom."]}, "run_times": {"this_property": ["r²SCAN single point, 3 runs (6 atoms): from 6 s (75 k-points) to 28 s (432 k-points) on 4 vCPUs (Intel Xeon), summing to 50 s.", "r²SCAN single point with band energies, 2 runs (6 atoms, 216 k-points): 19 s (bands at 10 k-points) and 48 s (bands at 122 k-points) on 4 vCPUs (Intel Xeon).", "r²SCAN+SOC single point with band energies (6 atoms, 128 k-points, with a search for the band edges over many further k-points): 48 s on 16 vCPUs (Intel Xeon).", "Together these used 21 vCPU-minutes."]}}